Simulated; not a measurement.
{"formula": "LaCu3Ni4O12", "space_group": "Im-3", "property": "band gap", "method": {"name": "HSE06, without phonons or spin–orbit coupling", "program": "dft", "known_error": "In our tests HSE06 and r²SCAN disagreed on which magnets are half-metals, as on Co₂MnSi and Co₂FeSi, and we have no test of one spin's gap against measurement."}, "notes": ["HSE06 exaggerates a metal's splitting of the spins, and can make a half-metal of one that really has no such gap, or no moments.", "The calculation keeps the crystal's symmetry, so it could miss a gap that needs orbitals or charges to order, or atoms to pair.", "The remaining notes are on the crystal's structure and ground state.", "r²SCAN+U can choose the wrong magnetic order, or give one to a crystal that really has none."], "caution": "The crystal's structure or ground state is in some doubt; see the notes after the results.", "values": {"band_gap_eV": 0.0, "gap_of_one_spin_eV": 2.76, "sizes_of_the_largest_moments_within_atomic_spheres_μB": {"Ni": 1.17, "Cu": 0.11}}, "structure": {"cell": {"a": 7.254}, "sites": [["La", "2a", 0, 0, 0], ["Cu", "6b", 0, 0.5, 0.5], ["Ni", "8c", 0.25, 0.25, 0.25], ["O", "24g", 0, 0.1734, 0.313]], "relaxed_in": "r²SCAN+U (U = 2.4 eV on Ni)", "starting_structure": "a calculated one from the Alexandria database"}, "ground_state": {"method": "r²SCAN+U", "program": "dft", "energy_above_hull_meV_per_atom": 0, "band_gap_eV": 0.0, "magnetic_order": "ferromagnetic"}, "notes_on_the_results": {"notes": ["It is a half-metal in HSE06: the minority spin has a gap of 2.76 eV, with the Fermi level about 1.3 eV above the gap's lower edge.", "In r²SCAN+U it is a half-metal too.", "The remaining notes are on the crystal's structure and ground state.", "The Ni ions lie on a symmetry axis and, by a rough count from the net moment, may have their d level partly filled, and no run started from a Jahn–Teller distortion that alternates from ion to ion. So r²SCAN+U could have missed a gap that needs such a distortion, or an order of the orbitals or charges.", "The crystal comes out as a metal with its U, which suits insulators: a U favours moments, and an order of charges or orbitals that would open a gap can be missed."]}, "run_times": {"this_property": ["HSE06 single point with band energies, 2 runs (20 atoms, 5×5×5 k-mesh, bands at 6 k-points, spin-polarised): 1.7 min each on 16 vCPUs (AMD EPYC).", "PBEsol+U single point, 6 runs (20 atoms, 3×3×3 k-mesh, spin-polarised): 8 to 50 s each on 4 vCPUs (AMD EPYC), summing to 2.2 min.", "PBEsol+U search for the lowest filling of the orbitals (20 atoms, 3×3×3 k-mesh, spin-polarised, light settings): 2.6 min on 4 vCPUs (AMD EPYC).", "Together these used 73 vCPU-minutes."]}}